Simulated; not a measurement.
{"material": "amorphous In₄₀Zn₃₇Zr₂₃ oxide", "family": "amorphous oxide semiconductors", "design": {"base": "Zn", "second": "Zr", "second_percent": 23, "third": "In", "third_percent": 40, "fourth": null, "fourth_percent": 0}, "nominal_atomic_percent": {"In": 16.46, "O": 58.85, "Zn": 15.23, "Zr": 9.47}, "method": "One cell of this glass, which learned potentials quenched from the melt and DFT then relaxed. One cell's values scatter about the glass's. Springs kept the hot anions from pairing. So fast a quench leaves more disorder than a real glass has, and the composition may really crystallise or unmix. VASP then calculated the cells in r²SCAN+rVV10 at one k-point, without spin. A cell counts as relaxed if no force is over 0.15 eV/Å. A learned potential proposes how the ions follow a strain or a field, and directions in which it slides are pinned. That can leave one cell's modulus a fifth too high. The moduli are Voigt's averages, an upper bound. Neighbours are counted within 1.32 times the cation's usual distance to its three nearest anions, and their means are over the cations. The mean bond length averages each kind of bond's median. The formation energy is from the elements' crystals and molecules, whose runs had their own cutoff and k-meshes, with no correction. The electrons' responses are plain r²SCAN's. ε∞ is from our DFT code, by perturbation theory on a 3×3×3 mesh, with the cells as VASP had relaxed them. The ions' part of κ is VASP's, with Born charges from a finite field at one k-point. The spectrum is VASP's, of independent electrons on a 3×3×3 mesh, with the empty bands raised by HSE06's shift. Tauc's line is fitted where α is 30,000 to 200,000 per cm, and no gap is given where it ends well below the cells' lowest transitions. The index is at 633 nm, from our DFT code's ε∞, with that spectrum's dispersion.", "check_against_measurements": {"summary": "Against measurements on dense films and bulk glasses of oxides and oxynitrides, this method's mean error, and its root-mean-square error in a change, were: density 1% low and 5% (45 cases); Young's modulus 18% low and 21% (29 cases); index 1% high and 3% (34 cases); dielectric constant κ 3% low and 37% (76 cases); Tauc gap 13% low and 23% (31 cases, and 1 with no value). Over amorphous materials of all sorts, they were 1% high and 2% for 50 bond lengths, and 1% high and 13% for 53 coordination numbers. No formation energy or thermal conductivity was compared. Those cases had ε∞ from VASP's finite field at one k-point, so the index and κ with our DFT code's ε∞ haven't been compared with measurements.", "properties": {"density": {"bar": "met", "least_change_taken_as_resolved": "12%"}, "Young's modulus": {"bar": "missed, with an error in a change of 21% (23% among films), against a bar of 11% and 64% for predicting no change", "least_change_taken_as_resolved": "26%"}, "refractive index": {"bar": "missed, with an error in a change of 4.1% among films, against a bar of 3.5% and 19% for predicting no change", "least_change_taken_as_resolved": "7%"}, "dielectric constant κ": {"bar": "missed, with an error in a change of 37% (45% among films), against a bar of 15% and 90% for predicting no change", "least_change_taken_as_resolved": "57%"}, "mean bond length": {"bar": "missed, with an error in a change of 2.7% among films, against a bar of 2% and 22% for predicting no change", "least_change_taken_as_resolved": "4%"}, "mean coordination number": {"bar": "missed, with an error in a change of 13% (15% among films), against a bar of 10% and 69% for predicting no change", "least_change_taken_as_resolved": "17%"}}}, "atoms_in_the_cell": {"In": 16, "O": 57, "Zn": 15, "Zr": 9}, "density_g_per_cm3": 6.045, "youngs_modulus_gpa": 83.515, "mean_coordination": 5.225, "mean_bond_length_angstrom": 2.093, "formation_energy_ev_per_atom": -2.184, "static_dielectric_constant": 19.119, "refractive_index": 2.142, "bulk_modulus_gpa": 102.754, "shear_modulus_gpa": 30.602, "electronic_dielectric_constant": 4.39, "hse06_gap_between_levels_at_gamma_ev": 2.739, "failures": [], "structure_from_the_learned_potential": {"cubic_cell_side_angstrom": 10.803, "positions_angstrom": {"In": [[3.039, 2.128, 9.923], [9.002, 2.28, 0.102], [0.239, 1.841, 8.278], [9.81, 8.145, 3.046], [9.0, 5.66, 1.177], [5.863, 0.775, 10.701], [3.538, 7.182, 8.507], [1.497, 1.746, 4.954], [9.268, 9.815, 10.394], [3.42, 3.535, 3.046], [3.215, 3.87, 6.744], [6.707, 9.486, 5.125], [6.133, 7.576, 10.486], [4.357, 0.171, 2.845], [10.04, 7.508, 7.326], [9.993, 10.369, 5.713]], "O": [[6.835, 4.572, 1.881], [1.102, 3.118, 9.88], [4.788, 6.035, 10.208], [9.804, 1.352, 6.662], [0.457, 9.508, 0.573], [8.202, 6.522, 7.32], [3.886, 9.054, 3.724], [10.068, 0.999, 1.425], [2.667, 8.409, 6.796], [3.586, 2.667, 5.064], [1.276, 3.09, 6.62], [10.345, 8.506, 9.095], [9.777, 3.774, 8.127], [4.986, 10.028, 1.049], [5.027, 2.705, 10.41], [9.439, 4.183, 4.834], [0.606, 5.879, 7.08], [2.455, 8.648, 9.58], [5.18, 10.47, 6.288], [4.115, 2.481, 7.893], [8.696, 9.617, 4.205], [10.595, 6.974, 1.479], [2.809, 3.939, 1.06], [9.47, 0.875, 9.446], [8.544, 9.415, 1.591], [8.362, 6.643, 2.989], [10.46, 0.852, 3.891], [7.662, 3.537, 10.013], [3.889, 5.814, 6.827], [8.049, 2.236, 3.626], [7.579, 6.143, 10.523], [10.734, 8.408, 5.623], [2.592, 0.706, 0.899], [6.501, 4.909, 5.132], [7.432, 1.292, 1.168], [1.389, 10.732, 6.086], [7.871, 9.881, 6.894], [6.774, 2.281, 6.493], [0.779, 9.222, 3.235], [4.852, 2.138, 2.572], [2.233, 7.112, 4.29], [2.55, 7.286, 1.173], [10.092, 5.892, 9.902], [4.493, 10.522, 9.25], [7.135, 9.32, 9.959], [4.381, 5.432, 3.234], [6.729, 0.979, 8.797], [6.248, 7.472, 4.977], [6.451, 4.766, 8.05], [2.426, 0.311, 3.663], [1.309, 2.984, 3.184], [5.557, 7.818, 8.108], [1.873, 0.728, 8.85], [5.696, 7.454, 1.994], [6.443, 10.555, 3.356], [9.879, 3.764, 1.433], [2.015, 6.08, 9.529]], "Zn": [[6.006, 2.865, 8.426], [2.064, 6.606, 6.088], [8.116, 1.146, 7.477], [6.0, 4.453, 0.041], [0.967, 3.537, 1.098], [4.98, 1.6, 6.121], [2.279, 9.966, 7.928], [6.626, 2.731, 2.413], [10.509, 4.282, 6.312], [0.652, 4.817, 8.951], [3.249, 9.955, 10.697], [10.043, 3.098, 3.4], [3.14, 5.596, 0.275], [6.615, 9.172, 1.923], [7.777, 3.348, 5.302]], "Zr": [[8.399, 5.072, 8.871], [6.218, 6.214, 6.685], [0.973, 0.09, 2.027], [3.601, 7.265, 2.815], [2.102, 9.215, 4.833], [0.796, 7.592, 10.589], [8.572, 0.456, 2.856], [6.5, 5.967, 3.391], [6.02, 9.929, 8.105]]}}, "structure_relaxed_by_dft": {"cubic_cell_side_angstrom": 10.772, "positions_angstrom": {"In": [[3.031, 2.115, 9.914], [8.996, 2.291, 0.076], [0.237, 1.837, 8.246], [9.828, 8.078, 3.144], [8.971, 5.664, 1.191], [5.869, 0.731, 10.665], [3.521, 7.156, 8.473], [1.478, 1.748, 4.943], [9.237, 9.788, 10.367], [3.41, 3.527, 3.044], [3.189, 3.87, 6.742], [6.669, 9.461, 5.097], [6.092, 7.565, 10.463], [4.345, 0.181, 2.806], [9.981, 7.515, 7.275], [9.955, 10.346, 5.686]], "O": [[6.835, 4.575, 1.86], [1.083, 3.096, 9.865], [4.783, 5.992, 10.181], [9.774, 1.377, 6.616], [0.469, 9.481, 0.55], [8.166, 6.504, 7.285], [3.902, 9.036, 3.71], [10.055, 1.007, 1.396], [2.653, 8.381, 6.771], [3.567, 2.669, 5.063], [1.256, 3.091, 6.606], [10.305, 8.486, 9.054], [9.734, 3.765, 8.124], [4.99, 9.951, 1.041], [5.016, 2.662, 10.401], [9.397, 4.213, 4.817], [0.58, 5.88, 7.07], [2.436, 8.608, 9.545], [5.151, 10.437, 6.257], [4.081, 2.485, 7.893], [8.652, 9.597, 4.194], [10.586, 6.954, 1.513], [2.815, 3.887, 1.044], [9.434, 0.871, 9.39], [8.547, 9.377, 1.594], [8.355, 6.613, 3.026], [10.438, 0.834, 3.861], [7.637, 3.561, 10.006], [3.882, 5.801, 6.792], [8.049, 2.242, 3.601], [7.599, 6.207, 10.483], [10.676, 8.354, 5.533], [2.632, 0.681, 0.922], [6.455, 4.873, 5.121], [7.431, 1.287, 1.145], [1.361, 10.693, 6.077], [7.859, 9.842, 6.876], [6.746, 2.257, 6.468], [0.816, 9.192, 3.212], [4.851, 2.145, 2.588], [2.235, 7.1, 4.271], [2.551, 7.259, 1.155], [10.088, 5.888, 9.899], [4.471, 10.482, 9.208], [7.101, 9.312, 9.927], [4.365, 5.411, 3.216], [6.704, 0.979, 8.764], [6.207, 7.446, 4.961], [6.426, 4.749, 8.04], [2.434, 0.322, 3.669], [1.293, 3.011, 3.19], [5.536, 7.793, 8.098], [1.862, 0.729, 8.834], [5.692, 7.42, 1.986], [6.427, 10.55, 3.338], [9.846, 3.766, 1.433], [2.023, 6.042, 9.487]], "Zn": [[5.981, 2.854, 8.4], [2.025, 6.585, 6.059], [8.109, 1.149, 7.478], [5.954, 4.417, 0.041], [0.958, 3.543, 1.107], [4.951, 1.599, 6.095], [2.247, 9.927, 7.919], [6.62, 2.73, 2.381], [10.451, 4.284, 6.308], [0.645, 4.793, 8.931], [3.251, 9.892, 10.664], [9.998, 3.124, 3.384], [3.125, 5.558, 0.271], [6.632, 9.128, 1.953], [7.751, 3.326, 5.288]], "Zr": [[8.366, 5.092, 8.862], [6.173, 6.184, 6.66], [0.978, 0.081, 2.008], [3.608, 7.249, 2.792], [2.127, 9.196, 4.815], [0.777, 7.547, 10.563], [8.558, 0.454, 2.834], [6.487, 5.941, 3.389], [6.005, 9.892, 8.07]]}}, "run_times": ["r²SCAN response to a field in our DFT code, 4 runs (97 to 100 atoms): 26 to 34 s each on one H100."]}